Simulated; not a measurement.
{"formula": "NbSe5", "space_group": "Cmcm", "property": "electron–phonon coupling and superconductivity", "method": {"name": "An attempt at harmonic phonons and their coupling to the electrons by linear response in r²SCAN, without spin–orbit coupling", "program": "dft", "known_error": "In our tests, several metals that have been made had an imaginary phonon in PBEsol, and of the 48 that didn't, three had one in r²SCAN."}, "notes": ["The second relaxation and the linear response have no dispersion forces."], "structure": {"cell": {"a": 3.522, "b": 13.609, "c": 12.481}, "sites": [["Nb", "4c", 0, 0.1965, 0.25], ["Se", "4c", 0, 0.8393, 0.25], ["Se", "8f", 0, 0.2901, 0.063], ["Se", "8f", 0, 0.4255, 0.6572]], "relaxed_in": "r²SCAN+rVV10", "starting_structure": "a calculated one from the Alexandria database"}, "values": {"electron_phonon_coupling_lambda": null, "superconducting_temperature_K": null}, "ground_state": {"method": "r²SCAN+rVV10", "program": "dft", "energy_above_hull_meV_per_atom": 61, "magnetic_order": "none"}, "notes_on_the_results": {"notes": ["No value is given. In r²SCAN it has an imaginary harmonic phonon, of 9.3i meV at q = (0.4, 0, 0) in the reciprocal axes of the cell that is given. The crystal may distort, or be held by its atoms' own motion, or the functional may be wrong. In that phonon, Se has 99% of the atoms' mean square displacement. That displacement is 90% along c. Of the mean square motion between Se and its nearest neighbours (Nb and Se), 35% is along the bonds and the rest across them. For the linear response, the crystal was first relaxed again in r²SCAN, where its volume is 5.2% larger and its cell's proportions change by 4%."]}, "run_times": {"this_property": ["r²SCAN single point (12 atoms, 40 k-points): 8 s on 4 vCPUs (Intel Xeon).", "r²SCAN relaxation, 2 runs (12 atoms): 13 s (225 k-points, 7 steps) and 14 s (324 k-points, 6 steps) on 16 vCPUs (AMD EPYC).", "r²SCAN DFPT electron–phonon coupling with its ground state, Boltzmann resistivity and Eliashberg equations, stopped early after an imaginary phonon (12 atoms, 135 k-points, 5-point q-mesh): 4.1 min on 60 vCPUs (Intel Xeon).", "Together these used 4.2 vCPU-hours."]}}